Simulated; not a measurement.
{"formula": "LiPdRhO4", "space_group": "Imma", "property": "electric field gradients and quadrupole couplings", "method": {"name": "r²SCAN", "program": "dft", "known_error": "In our tests on 74 crystals, 83 quadrupole couplings of various elements lay typically 10% from the measured ones, and within 25% four times in five, though small ones can be far off."}, "notes": ["The gradients are for atoms at rest. Vzz is the tensor's principal value of largest size. A coupling is the size of eQVzz/h, for the isotope's tabulated quadrupole moment Q (Stone, IAEA, INDC(NDS)-0833, 2021). A site's number counts its element's sites in the structure's order."], "caution": "Some of these results are doubtful; see the notes after them.", "structure": {"cell": {"a": 6.021, "b": 6.042, "c": 8.512}, "sites": [["Li", "4e", 0, 0.25, 0.6185], ["Pd", "4c", 0.25, 0.25, 0.25], ["Rh", "4a", 0, 0, 0], ["O", "8h", 0, 0.0258, 0.2388], ["O", "8i", 0.2258, 0.25, 0.0143]], "relaxed_in": "r²SCAN", "starting_structure": "a calculated one from the Alexandria database"}, "values": {"sites": {"Li": {"Vzz_1e21_V_per_m2": 0.032, "asymmetry": 0.99, "isotope": "7Li", "quadrupole_coupling_size_MHz": 0.031, "highest_NQR_line_MHz": 0.018}, "Pd": {"Vzz_1e21_V_per_m2": null}, "Rh": {"Vzz_1e21_V_per_m2": 3.88, "asymmetry": 0.56}, "O1": {"Vzz_1e21_V_per_m2": -5.25, "asymmetry": 0.54, "isotope": "17O", "quadrupole_coupling_size_MHz": 3.25, "highest_NQR_line_MHz": 0.927}, "O2": {"Vzz_1e21_V_per_m2": 5.51, "asymmetry": 0.9, "isotope": "17O", "quadrupole_coupling_size_MHz": 3.41, "highest_NQR_line_MHz": 0.917}}}, "ground_state": {"method": "r²SCAN", "program": "dft", "energy_above_hull_meV_per_atom": 14, "magnetic_order": "none"}, "notes_on_the_results": {"notes": ["In 10²¹ V/m², Vzz comes out as −4.52 (asymmetry 0.06) at Pd. That isn't given as a value, since it's what is left of large parts that cancel, on which our codes have disagreed.", "Where the asymmetry is near 1, Vzz's sign and axis say little.", "The remaining notes are on the crystal's structure and ground state.", "In r²SCAN, a gap as narrow as this crystal's is often half the real one, or less."]}, "run_times": {"this_property": ["r²SCAN single point with electric field gradients (14 atoms, 6×6×6 k-mesh): 23 s on 4 vCPUs (Intel Xeon)."]}}